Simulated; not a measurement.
{"formula": "ZrAg", "space_group": "P4/nmm", "property": "orbital make-up of the electronic states", "method": {"name": "r²SCAN, with Löwdin's projections of the states", "program": "our DFT code", "known_error": "In our tests on 61 crystals, our DFT code and VASP agreed within 0.05 eV on a centre and 1 point on a share nine times in ten, but another choice of orbitals often changes a share by 10 to 60% of itself, and typically moves a centre by 0.1 eV, or by 0.3 for an early metal's d and 0.7 for a metal's p."}, "notes": ["Our DFT code projects the states on free atoms' orbitals, made orthogonal by Löwdin's method, and our own script averages over energy, so counts and shares are approximate.", "A shell's centre is the mean energy of the middle 80% of its filled states, over all its element's atoms, and its marks are the means around their 10% and 90% points. Its count includes its share of the bonds, so a formally empty shell has one too.", "Energies are from the Fermi level, and states are counted down to −12 eV, or −17 for Zr 4d. A shell may have gaps between its marks, so its centre is a mean and needn't be a level. Weight in a distant band can pull a mark far out, and the centre too.", "Densities of states are of both spins, and are converged to about 5%, except beside narrow peaks and in dips. Those at the Fermi level are averaged over about 0.1 eV, so beside a steep edge they take in its tail.", "The remaining notes are on the crystal's structure and ground state.", "A crystal with this formula and space group has been made, but this one began from another, predicted structure, and needn't have the same arrangement of atoms."], "caution": "Some of these results are doubtful; see the notes after them.", "values": {"filled_shells": {"Zr 4d": {"electrons_per_atom": 3.1, "centre_eV": -1.44, "lower_mark_eV": -3.8, "upper_mark_eV": -0.5}, "Ag 4d": {"electrons_per_atom": 9.8, "centre_eV": -4.99, "lower_mark_eV": -6.0, "upper_mark_eV": -3.9}}, "states_at_the_fermi_level_per_eV_per_atom": 0.32, "mean_states_per_eV_per_atom_in_ranges_from_the_fermi_level": {"−1.5 to 0 eV": 0.76, "−0.3 to 0 eV": 0.4, "0 to 0.3 eV": 0.47, "0 to 1.5 eV": 0.73}, "shares_at_the_fermi_level_percent": {"Zr 4d": 56, "Ag 4d": 3, "the rest": 41}, "states_at_the_fermi_level_per_eV_per_atom_of_its_element": {"Zr 4d": 0.35, "Ag 4d": 0.02}}, "structure": {"origin_choice": 2, "cell": {"a": 3.15, "c": 8.185}, "sites": [["Zr", "2c", 0.25, 0.25, 0.1326], ["Ag", "2c", 0.25, 0.25, 0.6105]], "relaxed_in": "r²SCAN", "starting_structure": "a calculated one from the Alexandria database"}, "ground_state": {"method": "r²SCAN", "program": "our DFT code", "energy_above_hull_meV_per_atom": 44, "magnetic_order": "none"}, "notes_on_the_results": {"notes": ["Within 1.5 eV of the Fermi level the density of states, per eV and atom and averaged over about 0.1 eV, is highest (1.19) at −0.70 eV. It stays above half of that from −2.33 to −0.38 eV, which reaches beyond those 1.5 eV. Within 1.5 eV of the Fermi level it is lowest (0.32) at the Fermi level.", "The rest of the states lies in shells that aren't named, such as most elements' outer s, or in no orbital, as between the atoms. At the Fermi level it is so large that the named shells are a poor description. Most metals' empty p shells aren't projected on, so their neighbours' counts and shares take in part of that weight.", "The remaining notes are on the crystal's structure and ground state.", "Started from a learned potential's guess instead, DFT relaxes the crystal into another form, with space group P4/nmm and 20.00 Å³ per atom, which is 44 meV per atom lower.", "The crystal lies 44 meV per atom above another structure of this formula, a measured one (COD 1509569) in space group P4/nmm too, with much the same sites but 2% smaller in volume."]}, "run_times": {"this_property": ["Our DFT code, r²SCAN single point with density of states (4 atoms, 605 k-points, 3,528-point k-mesh for the density of states): 15 s on 4 vCPUs (AMD EPYC)."]}}